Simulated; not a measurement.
{"formula": "La4Bi2S9", "space_group": "Pnma", "property": "spin–orbit splittings at the band edges", "method": {"name": "r²SCAN with spin–orbit coupling", "program": "dft", "known_error": "In our tests on 11 semiconductors with no atom heavier than tellurium, r²SCAN's split-off energies were typically 5% under the measured ones (in Carrier and Wei, arXiv:cond-mat/0403409), while its gaps are usually too narrow, and its spin splittings have had only one test against measurement (Sakano et al., arXiv:1205.3005)."}, "notes": ["The bands, and so the gap, were made self-consistent with spin–orbit coupling, with no atom moved.", "The crystal has an inversion, which with time reversal keeps every level twofold, so no band's spins are split."], "caution": "The crystal's structure or ground state is in some doubt; see the notes after the results.", "structure": {"cell": {"a": 28.467, "b": 4.025, "c": 12.907}, "sites": [["La", "4c", 0.0509, 0.25, 0.2444], ["La", "4c", 0.1866, 0.25, 0.1124], ["La", "4c", 0.3075, 0.25, 0.9319], ["La", "4c", 0.3206, 0.25, 0.2674], ["Bi", "4c", 0.0606, 0.25, 0.5742], ["Bi", "4c", 0.4344, 0.25, 0.4445], ["S", "4c", 0.1341, 0.25, 0.9013], ["S", "4c", 0.1453, 0.25, 0.322], ["S", "4c", 0.1574, 0.25, 0.598], ["S", "4c", 0.2558, 0.25, 0.7358], ["S", "4c", 0.2687, 0.25, 0.469], ["S", "4c", 0.3881, 0.25, 0.6286], ["S", "4c", 0.4396, 0.25, 0.2115], ["S", "4c", 0.4602, 0.25, 0.9049], ["S", "4c", 0.4987, 0.25, 0.6119]], "relaxed_in": "r²SCAN+rVV10", "starting_structure": "a calculated one from the Materials Project"}, "values": {"r²SCAN_gap_without_the_coupling_eV": 1.29, "r²SCAN_gap_with_the_coupling_eV": 1.25, "valence_top_at": "Γ", "conduction_bottom_at": "Γ", "valence_spin_splitting_meV": 0, "valence_spin_splitting_coefficient_α_eV_Å": 0, "conduction_spin_splitting_meV": 0, "conduction_spin_splitting_coefficient_α_eV_Å": 0}, "ground_state": {"method": "r²SCAN+rVV10", "program": "dft", "energy_above_hull_meV_per_atom": 13, "magnetic_order": "none"}, "notes_on_the_results": {"notes": ["Without the coupling, neither edge is a threefold level that lies clear of the other bands, so no split-off energy is given.", "The remaining notes are on the crystal's structure and ground state.", "Spin–orbit coupling narrows the gap in r²SCAN+rVV10 little, if at all. In our tests on such compounds of Pb, Bi or Po, that gap was typically 20 to 30% narrower than HSE06's, which may itself be too wide."]}, "run_times": {"this_property": ["r²SCAN single point, 2 runs (60 atoms): 23 s (10 k-points) and 47 s (28 k-points) on 16 vCPUs (AMD EPYC).", "r²SCAN single point with band energies, 2 runs (60 atoms, 10 k-points): 35 s (bands at 9 k-points) and 99 s (bands at 40 k-points) on 16 vCPUs (AMD EPYC).", "r²SCAN+SOC single point with band energies (60 atoms, 10 k-points, with a search for the band edges over many further k-points): 4.3 min on 16 vCPUs (AMD EPYC).", "Together these used 2.0 vCPU-hours."]}}